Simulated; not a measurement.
{"material": "amorphous Sc₀.₉Si₀.₁O₁.₅₅ on 3C-SiC", "family": "amorphous insulators on silicon, germanium and other cubic channels", "design": {"channel": "3C-SiC", "host": "Sc", "guest": "Si", "share": 0.1, "nitrogen": 0}, "what": "one cell of amorphous Sc₀.₉Si₀.₁O₁.₅₅", "formula": "Sc38O65Si4", "method": "Quenched from the melt with the learned potential PET-MAD, which also gave the vibrations, and relaxed with its cell in r²SCAN (our DFT code). The gap with vibrations is from one snapshot, so its difference from the gap at rest is noisy. A gap is at Γ. It passes over one filled level for every 20 anions, and up to as many empty ones that are spread over fewer than ten atoms. The number of empty levels that are passed over is 1 in r²SCAN, 1 in HSE06, and in dielectric-dependent PBE0 1 at rest and 3 in the snapshot. So those four gaps may not all end on the same level. With 1 empty level passed over in each, and the same filled ones, the gaps would be 4.25, 5.44, 6.18 and 5.81 eV. Our DFT code is version 0.2.0, and VASP is version 6.6.1, in our patched build r10. PET-MAD gives forces in two ways, as the gradient of its energy and by a quicker direct prediction, which needn't agree with it. This cell was quenched with the gradient, and the glasses in the method's own check against measurements with the direct forces. The optical permittivity is from r²SCAN in VASP.", "check_against_measurements": {"summary": "This method failed its check, against internal photoemission from one group on 12 channels and photoemission from seven groups on silicon. Between channels, a change in the insulator's conduction edge over the channel's valence edge was 0.68 eV off (root mean square), where 0.5 was allowed and predicting no change gives 0.70. A change of insulator was 0.69 eV off for electrons, against 0.64, and 0.87 for holes, against 0.92. Without silica, both were about twice as far off as predicting no change. Against internal photoemission, the conduction edges of insulators other than silica lay 0.5 eV too low on silicon, on average, and 0.5 eV too high on germanium. Barriers for holes were 0.7 eV too high on average, and Al₂O₃'s and HfO₂'s on silicon 0.9 to 2.3 eV too high. Nine of the alloy channels weren't compared, SiGe among them. The channel's gap, which the barrier for electrons subtracts, is unchecked, as are the density, the permittivity and the bonds.", "properties": {}}, "caveats": ["By our own rule, a cell is partly crystallised if its cations' strongest Bragg peak is over half a perfect crystal's. Glassy ones have 0.15 to 0.4 of it, and some lie between.", "The hybrid's gaps of these glasses can miss those of real films by about 2 eV either way. Silica's is 9.9 eV against a measured 8.9 (Afanas'ev and Stesmans, 2000)."], "quench_ps": 14.4, "partly_crystallised": false, "density_g_cm3": 3.62, "optical_permittivity_zz": 4.044, "gap_ev": {"r2scan": 4.246, "hse06": 5.445, "dielectric_dependent_pbe0": 6.18, "dielectric_dependent_pbe0_with_vibrations": 6.03}, "cations": {"Sc": {"anions_around": 6.0, "median_bond_angstrom": 2.116}, "Si": {"anions_around": 4.0, "median_bond_angstrom": 1.639}}, "largest_force_left_ev_angstrom": 0.05, "structure_from_learned_potential": {"lattice_angstrom": [[10.964, 0.0, 0.0], [0.0, 10.964, 0.0], [0.0, 0.0, 10.964]], "sites_fractional": [["O", 0.9765, 0.0619, 0.583], ["O", 0.942, 0.5495, 0.2521], ["O", 0.799, 0.9421, 0.469], ["O", 0.4011, 0.7236, 0.3752], ["O", 0.7784, 0.7117, 0.4017], ["O", 0.7754, 0.4252, 0.8086], ["Sc", 0.6935, 0.5995, 0.5127], ["Sc", 0.2403, 0.7374, 0.1166], ["Sc", 0.9551, 0.6373, 0.4121], ["O", 0.343, 0.0959, 0.6669], ["Sc", 0.9889, 0.3767, 0.1973], ["O", 0.8069, 0.018, 0.2315], ["O", 0.474, 0.8754, 0.8236], ["Sc", 0.9452, 0.9241, 0.1361], ["Sc", 0.147, 0.7114, 0.6299], ["O", 0.8332, 0.2871, 0.597], ["Sc", 0.9106, 0.8841, 0.6017], ["Si", 0.3833, 0.2185, 0.5859], ["O", 0.8924, 0.9929, 0.9755], ["O", 0.5577, 0.9674, 0.3932], ["Sc", 0.0144, 0.1217, 0.9511], ["Sc", 0.1637, 0.042, 0.6048], ["Sc", 0.4974, 0.3767, 0.402], ["O", 0.6847, 0.2542, 0.0432], ["O", 0.1978, 0.6405, 0.9517], ["O", 0.262, 0.1438, 0.2267], ["Sc", 0.52, 0.1694, 0.0214], ["O", 0.3281, 0.0904, 0.0018], ["O", 0.6509, 0.7385, 0.9152], ["O", 0.7393, 0.174, 0.402], ["Sc", 0.8927, 0.545, 0.6981], ["O", 0.8697, 0.5099, 0.5086], ["O", 0.1424, 0.813, 0.8034], ["O", 0.5649, 0.7661, 0.1953], ["Sc", 0.9082, 0.075, 0.3867], ["O", 0.8842, 0.1993, 0.8402], ["Sc", 0.8163, 0.3464, 0.4234], ["O", 0.53, 0.2209, 0.5665], ["O", 0.0352, 0.9706, 0.3058], ["Sc", 0.1848, 0.4243, 0.5992], ["O", 0.9914, 0.4682, 0.0224], ["O", 0.6748, 0.128, 0.7138], ["O", 0.5596, 0.9379, 0.6253], ["Sc", 0.6442, 0.5544, 0.8738], ["Sc", 0.4155, 0.4219, 0.8496], ["Sc", 0.5116, 0.048, 0.7663], ["Sc", 0.6693, 0.3165, 0.6768], ["O", 0.4521, 0.6165, 0.8179], ["O", 0.3273, 0.323, 0.6762], ["O", 0.1122, 0.8744, 0.5408], ["Sc", 0.1807, 0.882, 0.3584], ["O", 0.5397, 0.0603, 0.167], ["Sc", 0.9783, 0.2283, 0.6783], ["Sc", 0.7733, 0.0432, 0.8492], ["O", 0.7896, 0.8985, 0.7357], ["O", 0.9818, 0.2479, 0.3466], ["O", 0.5425, 0.4454, 0.7169], ["O", 0.5517, 0.701, 0.5707], ["O", 0.1107, 0.0188, 0.0692], ["O", 0.7502, 0.52, 0.037], ["O", 0.7845, 0.3542, 0.236], ["O", 0.2359, 0.5532, 0.7191], ["Sc", 0.6335, 0.7914, 0.7338], ["Sc", 0.5451, 0.8535, 0.0084], ["O", 0.3284, 0.7586, 0.6324], ["O", 0.6077, 0.0266, 0.9329], ["O", 0.1196, 0.1206, 0.7848], ["O", 0.1659, 0.4043, 0.286], ["Sc", 0.6272, 0.427, 0.1445], ["O", 0.3535, 0.6109, 0.1863], ["Sc", 0.1712, 0.242, 0.3598], ["Sc", 0.2802, 0.1914, 0.8415], ["O", 0.9626, 0.2443, 0.0702], ["O", 0.5261, 0.4439, 0.9878], ["Sc", 0.2441, 0.5638, 0.3464], ["O", 0.8315, 0.7848, 0.1714], ["O", 0.5357, 0.2846, 0.2498], ["O", 0.0341, 0.7706, 0.0384], ["Si", 0.4752, 0.6654, 0.2586], ["Sc", 0.1165, 0.4769, 0.8843], ["O", 0.5526, 0.5395, 0.2908], ["O", 0.1464, 0.7154, 0.2884], ["Sc", 0.3379, 0.7542, 0.8374], ["O", 0.3573, 0.4819, 0.4799], ["Sc", 0.4271, 0.0753, 0.3149], ["O", 0.7315, 0.6318, 0.6988], ["O", 0.31, 0.9814, 0.4465], ["O", 0.1395, 0.2343, 0.5478], ["O", 0.3533, 0.2289, 0.4376], ["O", 0.4643, 0.2206, 0.85], ["Sc", 0.7004, 0.1725, 0.2189], ["Sc", 0.8363, 0.3459, 0.9676], ["Sc", 0.8905, 0.6262, 0.0971], ["Sc", 0.6618, 0.0565, 0.5285], ["O", 0.9877, 0.6307, 0.841], ["Sc", 0.443, 0.8514, 0.5078], ["O", 0.0387, 0.4068, 0.7229], ["Si", 0.2462, 0.0422, 0.1181], ["O", 0.1275, 0.5739, 0.4935], ["O", 0.2832, 0.9178, 0.1947], ["O", 0.2461, 0.3529, 0.9126], ["Si", 0.0798, 0.7261, 0.9049], ["Sc", 0.7159, 0.8535, 0.2999], ["O", 0.9593, 0.7068, 0.6037], ["Sc", 0.4208, 0.5863, 0.633], ["O", 0.6501, 0.4184, 0.4902], ["O", 0.373, 0.7967, 0.0125]]}, "structure_after_r2scan": {"lattice_angstrom": [[11.074, 0.024, 0.174], [0.024, 10.9, -0.099], [0.174, -0.099, 10.874]], "sites_fractional": [["O", 0.9806, 0.062, 0.5754], ["O", 0.9399, 0.5458, 0.2527], ["O", 0.796, 0.9477, 0.4691], ["O", 0.3991, 0.7224, 0.3797], ["O", 0.7853, 0.7149, 0.4074], ["O", 0.7763, 0.4257, 0.8055], ["Sc", 0.6966, 0.6009, 0.5148], ["Sc", 0.2408, 0.7322, 0.1196], ["Sc", 0.9605, 0.6364, 0.4127], ["O", 0.3469, 0.0954, 0.6659], ["Sc", 0.9942, 0.3752, 0.192], ["O", 0.8054, 0.0177, 0.2307], ["O", 0.473, 0.8783, 0.8269], ["Sc", 0.9425, 0.9235, 0.1342], ["Sc", 0.1449, 0.7107, 0.6367], ["O", 0.8364, 0.2847, 0.59], ["Sc", 0.909, 0.8866, 0.5976], ["Si", 0.3858, 0.2174, 0.5839], ["O", 0.8907, 0.9898, 0.9716], ["O", 0.5546, 0.9679, 0.3929], ["Sc", 0.0138, 0.1154, 0.9445], ["Sc", 0.1674, 0.0417, 0.6032], ["Sc", 0.5017, 0.372, 0.4015], ["O", 0.688, 0.251, 0.0364], ["O", 0.1969, 0.6403, 0.9537], ["O", 0.2603, 0.143, 0.2251], ["Sc", 0.5177, 0.1752, 0.0274], ["O", 0.3257, 0.0867, 0.9984], ["O", 0.6446, 0.7419, 0.9174], ["O", 0.7376, 0.1785, 0.398], ["Sc", 0.8936, 0.5472, 0.6982], ["O", 0.8709, 0.5103, 0.51], ["O", 0.1459, 0.8173, 0.8115], ["O", 0.5644, 0.7667, 0.1986], ["Sc", 0.9074, 0.0778, 0.3871], ["O", 0.8867, 0.1981, 0.8365], ["Sc", 0.8184, 0.3495, 0.4183], ["O", 0.5314, 0.2244, 0.5627], ["O", 0.0292, 0.9628, 0.3075], ["Sc", 0.1882, 0.4229, 0.6], ["O", 0.9894, 0.4679, 0.0191], ["O", 0.6731, 0.1327, 0.7133], ["O", 0.5603, 0.9388, 0.6258], ["Sc", 0.6432, 0.5571, 0.8747], ["Sc", 0.4172, 0.4216, 0.8553], ["Sc", 0.5115, 0.0508, 0.77], ["Sc", 0.6722, 0.319, 0.6743], ["O", 0.4466, 0.6155, 0.8215], ["O", 0.329, 0.3232, 0.6768], ["O", 0.1127, 0.8712, 0.5455], ["Sc", 0.1752, 0.8788, 0.3614], ["O", 0.5309, 0.0489, 0.1591], ["Sc", 0.9785, 0.2299, 0.6728], ["Sc", 0.7706, 0.0488, 0.8508], ["O", 0.7877, 0.9026, 0.7348], ["O", 0.9848, 0.2491, 0.3434], ["O", 0.5445, 0.4461, 0.7187], ["O", 0.5515, 0.7007, 0.5728], ["O", 0.1083, 0.0186, 0.0678], ["O", 0.7503, 0.5219, 0.0348], ["O", 0.787, 0.3513, 0.229], ["O", 0.2337, 0.553, 0.7211], ["Sc", 0.6341, 0.7949, 0.7364], ["Sc", 0.539, 0.8626, 0.0151], ["O", 0.3273, 0.7577, 0.6366], ["O", 0.6054, 0.0302, 0.9317], ["O", 0.1222, 0.121, 0.7804], ["O", 0.168, 0.4059, 0.2828], ["Sc", 0.6294, 0.4284, 0.1428], ["O", 0.3573, 0.6099, 0.1872], ["Sc", 0.1719, 0.2447, 0.3581], ["Sc", 0.2797, 0.1918, 0.8425], ["O", 0.9636, 0.2429, 0.0642], ["O", 0.5285, 0.4424, 0.9904], ["Sc", 0.2481, 0.5608, 0.3493], ["O", 0.8292, 0.7835, 0.1725], ["O", 0.539, 0.282, 0.2407], ["O", 0.0325, 0.7682, 0.0455], ["Si", 0.4754, 0.665, 0.2603], ["Sc", 0.1179, 0.4776, 0.8802], ["O", 0.5527, 0.5388, 0.291], ["O", 0.1451, 0.7091, 0.2943], ["Sc", 0.3379, 0.7595, 0.8406], ["O", 0.3594, 0.4781, 0.4801], ["Sc", 0.4205, 0.0636, 0.3122], ["O", 0.7309, 0.6335, 0.701], ["O", 0.3047, 0.9791, 0.4488], ["O", 0.1423, 0.2357, 0.5464], ["O", 0.3569, 0.2246, 0.4352], ["O", 0.4613, 0.2236, 0.8553], ["Sc", 0.7055, 0.174, 0.2144], ["Sc", 0.8385, 0.3451, 0.9644], ["Sc", 0.8896, 0.6241, 0.0982], ["Sc", 0.6569, 0.0607, 0.5257], ["O", 0.9928, 0.6344, 0.8393], ["Sc", 0.4415, 0.8507, 0.514], ["O", 0.0382, 0.4075, 0.7218], ["Si", 0.2421, 0.0398, 0.1158], ["O", 0.1294, 0.5709, 0.4982], ["O", 0.2757, 0.9173, 0.1963], ["O", 0.2452, 0.3555, 0.914], ["Si", 0.0816, 0.7274, 0.9095], ["Sc", 0.7169, 0.8533, 0.3039], ["O", 0.9594, 0.7081, 0.6047], ["Sc", 0.4211, 0.5848, 0.6358], ["O", 0.6522, 0.4199, 0.4869], ["O", 0.3712, 0.7977, 0.0175]]}, "run_times": ["r²SCAN and HSE06 on the channel's crystal in our DFT code (8 atoms): 9 s on 16 vCPUs (AMD EPYC).", "melt and quench of the insulator on the channel with PET-MAD, 10 runs (234 atoms): 559 to 1,504 s each on 16 vCPUs (AMD EPYC, Intel Xeon).", "r²SCAN relaxation of the stack in our DFT code, 10 runs (234 atoms): 95 to 248 s each on 16 vCPUs (AMD EPYC, Intel Xeon).", "melt, quench and vibrations of the glass with PET-MAD, on its energy's gradient, 6 runs (107 atoms): 3,267 to 3,553 s each on 4 vCPUs (AMD EPYC).", "r²SCAN relaxation of the glass in our DFT code, 6 runs (107 atoms): 120 to 359 s each on 16 vCPUs (AMD EPYC, Intel Xeon).", "levels of the glass in our DFT code, once with HSE06 and twice with dielectric-dependent PBE0, 6 runs (107 atoms): 250 to 1,252 s each on 16 vCPUs (AMD EPYC, Intel Xeon)."]}